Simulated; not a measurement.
{"material": "amorphous Ge₃₈La₃₁Nb₃₁ oxide", "family": "optical oxide films and glasses", "design": {"base": "La", "second": "Ge", "second_percent": 38, "third": "Nb", "third_percent": 31, "fourth": null, "fourth_percent": 0}, "nominal_atomic_percent": {"Ge": 12.67, "La": 10.33, "Nb": 10.33, "O": 66.67}, "method": "One cell of this glass, which learned potentials quenched from the melt and DFT then relaxed. One cell's values scatter about the glass's. Springs kept the hot anions from pairing. So fast a quench leaves more disorder than a real glass has, and the composition may really crystallise or unmix. VASP then calculated the cells in r²SCAN+rVV10 at one k-point, without spin. A cell counts as relaxed if no force is over 0.15 eV/Å. A learned potential proposes how the ions follow a strain or a field, and directions in which it slides are pinned. That can leave one cell's modulus a fifth too high. The moduli are Voigt's averages, an upper bound. Neighbours are counted within 1.32 times the cation's usual distance to its three nearest anions, and their means are over the cations. The mean bond length averages each kind of bond's median. The formation energy is from the elements' crystals and molecules, whose runs had their own cutoff and k-meshes, with no correction. The electrons' responses are plain r²SCAN's. The spectrum is of independent electrons on a finer mesh, with the empty bands raised by HSE06's shift. Tauc's line is fitted where α is 30,000 to 200,000 per cm, and no gap is given where it ends well below the cells' lowest transitions. The index is at 633 nm, from ε∞ in a finite field, with that spectrum's dispersion.", "check_against_measurements": {"summary": "Against measurements on dense films and bulk glasses of oxides and oxynitrides, this method's mean error, and its root-mean-square error in a change, were: density 1% low and 5% (45 cases); Young's modulus 18% low and 21% (29 cases); index 1% high and 3% (34 cases); dielectric constant κ 3% low and 37% (76 cases); Tauc gap 13% low and 23% (31 cases, and 1 with no value). Over amorphous materials of all sorts, they were 1% high and 2% for 50 bond lengths, and 1% high and 13% for 53 coordination numbers. No formation energy or thermal conductivity was compared.", "properties": {"density": {"bar": "met", "least_change_taken_as_resolved": "12%"}, "Young's modulus": {"bar": "missed, with an error in a change of 21% (23% among films), against a bar of 11% and 64% for predicting no change", "least_change_taken_as_resolved": "26%"}, "refractive index": {"bar": "missed, with an error in a change of 4.1% among films, against a bar of 3.5% and 19% for predicting no change", "least_change_taken_as_resolved": "7%"}, "dielectric constant κ": {"bar": "missed, with an error in a change of 37% (45% among films), against a bar of 15% and 90% for predicting no change", "least_change_taken_as_resolved": "57%"}, "Tauc gap": {"bar": "missed, with an error in a change of 23%, against a bar of 9% and 39% for predicting no change", "least_change_taken_as_resolved": "26%"}, "mean bond length": {"bar": "missed, with an error in a change of 2.7% among films, against a bar of 2% and 22% for predicting no change", "least_change_taken_as_resolved": "4%"}, "mean coordination number": {"bar": "missed, with an error in a change of 13% (15% among films), against a bar of 10% and 69% for predicting no change", "least_change_taken_as_resolved": "17%"}}}, "known_limit": "In the comparison with measurements, five of nine films with much La or Zr had a calculated κ of 1.6 to 1.8 times the measured one, though two of LaLuO₃ had a third too little. So a rise in κ that comes from adding either may not be real.", "atoms_in_the_cell": {"Ge": 13, "La": 10, "Nb": 10, "O": 66}, "density_g_per_cm3": 4.638, "youngs_modulus_gpa": 53.586, "mean_coordination": 5.394, "mean_bond_length_angstrom": 2.122, "formation_energy_ev_per_atom": -2.693, "static_dielectric_constant": 14.062, "refractive_index": 1.894, "tauc_gap_ev": 4.5, "bulk_modulus_gpa": 49.904, "shear_modulus_gpa": 20.282, "electronic_dielectric_constant": 3.47, "hse06_gap_between_levels_at_gamma_ev": 4.488, "failures": [], "structure_from_the_learned_potential": {"cubic_cell_side_angstrom": 11.596, "positions_angstrom": {"Ge": [[4.32, 4.309, 9.787], [0.185, 9.714, 2.004], [10.379, 4.785, 11.431], [9.686, 1.397, 4.453], [2.299, 8.647, 8.49], [3.24, 3.838, 2.96], [5.856, 10.695, 0.43], [3.698, 2.067, 7.707], [7.928, 9.06, 10.712], [2.177, 7.554, 5.564], [9.721, 3.92, 2.852], [7.311, 8.415, 2.085], [0.525, 0.729, 8.174]], "La": [[9.037, 2.118, 9.144], [7.272, 5.702, 0.139], [11.148, 7.885, 10.917], [1.06, 6.197, 2.847], [0.588, 3.232, 5.772], [6.315, 8.069, 5.692], [4.239, 4.696, 6.163], [1.267, 10.762, 5.02], [5.241, 0.335, 4.529], [1.656, 3.5, 11.459]], "Nb": [[5.506, 7.342, 8.832], [6.586, 3.866, 3.677], [9.412, 9.682, 4.722], [2.292, 1.035, 2.164], [11.473, 0.126, 11.21], [2.958, 11.357, 10.34], [10.473, 6.76, 6.213], [9.701, 10.003, 7.82], [8.489, 4.366, 6.301], [5.737, 2.477, 0.654]], "O": [[8.748, 11.515, 4.487], [8.72, 11.458, 8.029], [5.859, 0.646, 1.214], [0.435, 1.211, 0.953], [6.695, 2.11, 3.757], [9.099, 2.594, 5.632], [2.955, 0.535, 3.876], [11.145, 4.548, 3.563], [5.368, 9.878, 5.104], [2.483, 3.221, 7.151], [1.939, 8.849, 6.764], [0.438, 8.065, 1.562], [7.006, 2.615, 10.989], [10.81, 3.389, 10.534], [6.03, 9.58, 1.761], [9.838, 0.653, 10.67], [1.693, 0.588, 6.913], [1.153, 1.067, 9.849], [10.847, 10.072, 3.435], [4.12, 2.395, 2.336], [1.467, 10.428, 11.035], [5.462, 5.586, 10.154], [7.202, 10.625, 10.906], [11.402, 1.2, 4.716], [8.454, 9.265, 6.329], [8.518, 6.303, 6.139], [4.816, 3.453, 8.336], [8.495, 8.472, 0.722], [4.434, 10.389, 11.103], [8.154, 4.003, 8.012], [10.459, 4.776, 6.484], [10.466, 7.874, 7.619], [3.027, 0.932, 0.426], [2.646, 4.672, 9.839], [6.752, 6.8, 2.092], [6.443, 3.934, 1.654], [1.638, 2.74, 2.449], [6.619, 4.252, 5.599], [2.889, 10.242, 8.812], [5.774, 6.23, 7.426], [6.783, 7.768, 10.398], [2.741, 4.984, 1.726], [4.336, 3.222, 11.231], [6.121, 8.785, 7.952], [9.44, 6.068, 10.71], [11.008, 2.001, 7.814], [0.253, 5.502, 0.469], [9.284, 4.429, 1.212], [2.393, 4.265, 4.465], [1.513, 10.781, 2.364], [10.781, 10.175, 0.608], [8.384, 4.636, 3.765], [11.32, 10.784, 8.651], [0.866, 6.359, 5.817], [3.78, 6.926, 5.676], [10.706, 10.308, 6.112], [1.76, 8.334, 4.077], [7.954, 8.878, 3.639], [3.652, 7.574, 8.826], [1.047, 7.949, 9.39], [4.803, 4.548, 3.757], [9.514, 2.184, 2.87], [10.323, 7.844, 4.703], [3.689, 1.153, 9.201], [9.286, 9.112, 9.65], [4.624, 1.582, 6.339]]}}, "structure_relaxed_by_dft": {"cubic_cell_side_angstrom": 11.563, "positions_angstrom": {"Ge": [[4.278, 4.233, 9.714], [0.187, 9.692, 2.018], [10.334, 4.76, 11.375], [9.689, 1.41, 4.483], [2.289, 8.58, 8.479], [3.256, 3.835, 2.948], [5.82, 10.623, 0.458], [3.461, 1.941, 7.586], [7.899, 9.02, 10.675], [2.18, 7.528, 5.552], [9.708, 3.931, 2.843], [7.311, 8.33, 2.075], [0.563, 0.784, 8.193]], "La": [[8.971, 2.081, 9.098], [7.221, 5.635, 0.095], [11.093, 7.859, 10.896], [1.112, 6.202, 2.821], [0.564, 3.337, 5.742], [6.239, 8.104, 5.7], [4.237, 4.631, 6.166], [1.289, 10.713, 5.006], [5.225, 0.4, 4.474], [1.64, 3.497, 11.432]], "Nb": [[5.49, 7.277, 8.807], [6.593, 3.888, 3.64], [9.383, 9.662, 4.705], [2.277, 1.043, 2.169], [11.438, 0.142, 11.232], [2.948, 11.319, 10.31], [10.443, 6.764, 6.186], [9.706, 9.98, 7.79], [8.44, 4.384, 6.314], [5.704, 2.433, 0.654]], "O": [[8.734, 11.502, 4.496], [8.716, 11.439, 7.984], [5.844, 0.6, 1.263], [0.43, 1.228, 1.018], [6.742, 2.129, 3.713], [9.08, 2.62, 5.65], [2.911, 0.56, 3.903], [11.131, 4.589, 3.546], [5.255, 9.89, 5.066], [2.4, 3.302, 7.133], [1.916, 8.821, 6.754], [0.425, 8.043, 1.562], [6.988, 2.578, 10.962], [10.759, 3.359, 10.48], [5.988, 9.449, 1.737], [9.829, 0.613, 10.581], [1.898, 0.705, 7.039], [1.164, 1.104, 9.875], [10.847, 10.086, 3.457], [4.124, 2.359, 2.347], [1.404, 10.403, 10.97], [5.428, 5.519, 10.087], [7.157, 10.581, 10.876], [11.409, 1.206, 4.779], [8.439, 9.253, 6.324], [8.491, 6.318, 6.117], [4.722, 3.363, 8.272], [8.497, 8.44, 0.714], [4.385, 10.32, 11.109], [8.126, 4.027, 8.037], [10.415, 4.802, 6.484], [10.472, 7.879, 7.594], [3.032, 0.91, 0.441], [2.611, 4.655, 9.816], [6.783, 6.7, 2.096], [6.384, 3.915, 1.629], [1.655, 2.773, 2.437], [6.608, 4.236, 5.581], [2.912, 10.162, 8.808], [5.789, 6.205, 7.375], [6.77, 7.707, 10.374], [2.786, 4.988, 1.698], [4.311, 3.171, 11.185], [6.096, 8.759, 7.972], [9.395, 6.048, 10.656], [10.988, 2.006, 7.775], [0.237, 5.483, 0.466], [9.249, 4.399, 1.198], [2.397, 4.292, 4.446], [1.543, 10.737, 2.36], [10.725, 10.171, 0.648], [8.378, 4.665, 3.756], [11.358, 10.765, 8.542], [0.866, 6.326, 5.777], [3.787, 6.905, 5.652], [10.698, 10.274, 6.074], [1.766, 8.345, 4.073], [7.935, 8.853, 3.627], [3.63, 7.47, 8.731], [1.041, 7.879, 9.387], [4.803, 4.545, 3.749], [9.556, 2.187, 2.89], [10.303, 7.832, 4.663], [3.664, 1.11, 9.151], [9.265, 9.094, 9.612], [4.511, 1.669, 6.225]]}}, "run_times": ["melt and quench on the learned potential PET-MAD-S 1.6 (with VASP's single points, to correct its pressure), 6 runs (96 to 99 atoms): 6,222 to 9,520 s each on 4 vCPUs (AMD EPYC).", "r²SCAN+rVV10 relaxation in VASP, 6 runs (96 to 99 atoms): 1,460 to 3,120 s each on 16 vCPUs (AMD EPYC, Intel Xeon).", "r²SCAN response to a field in VASP, 4 runs (96 to 99 atoms): 3,775 to 6,387 s each on 16 vCPUs (AMD EPYC).", "r²SCAN+rVV10 force constants in VASP, 4 runs (96 to 99 atoms): 1,272 to 2,353 s each on 16 vCPUs (AMD EPYC, Intel Xeon).", "r²SCAN+rVV10 elastic constants in VASP, 6 runs (96 to 99 atoms): 2,250 to 4,615 s each on 16 vCPUs (AMD EPYC, Intel Xeon).", "HSE06 levels in VASP, 4 runs (96 to 99 atoms): 366 to 473 s each on 16 vCPUs (AMD EPYC, Intel Xeon).", "r²SCAN optical spectrum in VASP, 4 runs (96 to 99 atoms): 1,115 to 1,600 s each on 16 vCPUs (AMD EPYC, Intel Xeon).", "r²SCAN response to a field in VASP (again, by damped steps, as the Born charges had missed their sum rule), 2 runs (96 atoms): 2,942 to 8,884 s each on 16 vCPUs (AMD EPYC, Intel Xeon)."]}